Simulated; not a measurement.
{"step": "CH2NH2* → CH2* + NH2*", "face": "TiSi(210)", "about": "Part of a network of reactions for the thermal atomic layer deposition of TiSi on itself. The slab was cut from the crystal at rev-vdW-DF2's lattice (a = 6.520, b = 3.632, c = 4.994 Å), and is 8.2 Å thick, with its lowest 56% of atoms held and Si outermost. In rev-vdW-DF2 it had the lowest surface energy of 38 endings of 9 low-index faces that aren't polar, each in its smallest cell, at chemical potentials midway between those of the film's equilibria with its two neighbouring solids. In rev-vdW-DF2's tests of this slab with Cl, CO and an adatom, a finer k-mesh than the energies' moved an energy of adsorption by up to 0.005 eV (0.3%), a wider cell (where the site was the same) by 0.006 eV (0.4%), and more held layers by 0.03 eV (1.6%), where the percentages are of those energies' mean size.", "method": "Plane-wave PAW DFT in our DFT code. rev-vdW-DF2 made the structures and vibrations, from starts that learned potentials proposed, and r²SCAN+rVV10, optB88-vdW and RPBE are single points on those structures. optB88-vdW is close kin to rev-vdW-DF2, so their agreement shows little, and RPBE has no dispersion, so it binds large fragments too weakly. A star marks what is adsorbed. Each fragment is alone in its cell on a clean face, where a film that grows is crowded and rough. Energies are electronic, with no zero-point energy unless they say so. The slab is Ti32Si32, with its lowest 36 atoms held, in a cell of 0.97 nm² by 25 Å, with a dipole correction. Its k-mesh is 2×2 shifted for structures and 3×3 shifted for energies, which are extrapolated from a Gaussian smearing of 0.2 eV. Each energy had a search for lower electronic states. rev-vdW-DF2's also tested for a magnet, and the other methods have spin only where it found one. Wavenumbers are with the slab held still, so by the reduced mass the stretch of a bond to one of its atoms is too low, by up to about half where that atom is much the lighter. Reactants and products are each at their lowest found, and apart, from runs that aren't among those timed here. Atoms count as bonded within 1.22 times the sum of their covalent radii plus 0.1 Å, and hollows of different stacking aren't told apart.", "search": "The learned potential PET-MAD began 18 scans and 40 guesses with the bonds half made, and refined the lowest, which it also tried at 24 other places. Another learned potential climbed from 32 copies of the lowest tops. DFT tried 3 of the lowest paths, and a lower one may exist. Moves between sites and conformers are taken to be faster than the step. One calculator jumped between all these structures, which is the likely cause of any warning on its trajectory's energy.", "known_errors": ["Against 15 barriers of small molecules on Ru, Rh, Ir and NiAl, derived from measurements (three are those of functionals that match molecular beams, one of them RPBE), the mean absolute error was 0.41 eV (46% of the mean size) in rev-vdW-DF2, 0.50 (55%) in r²SCAN+rVV10, 0.35 (39%) in optB88-vdW and 0.16 (18%) in RPBE. On average rev-vdW-DF2 put the 7 from the gas 0.56 eV (77%) too low, the 5 splittings on the surface 0.29 eV (31%) too low and the 3 recombinations 0.28 eV (22%) too high. In rev-vdW-DF2, 29 differences between them of over 0.2 eV (0.87 on average) were 58% off, and 86% had the right sign. So rev-vdW-DF2 missed our pass mark (0.2 eV and 25%, with differences under 50% off and 85% right in sign). RPBE met it. Trends between faces are barely tested. No measured case had a halogen, a precursor or a large ligand, or was on Mo or a silicide.", "A random 162 steps were searched again on PET-MAD alone, about three times as hard and from another seed. In rev-vdW-DF2 its top was over 0.1 eV lower (about 14% of a typical barrier) in 24, and that much higher in 11. Only 10 of the lower ones were converged saddles that lead to the products, and those were at most 0.5 eV lower.", "As a test of the program alone, VASP made r²SCAN+rVV10 single points on the same structures for 1099 steps of smaller fragments without spin. Its barriers differed from our DFT code's by a mean 0.004 eV (0.6% of their mean size), and by at most 0.03."], "outcome": "The top is a saddle that was converged on DFT's forces, with a negative curvature along its mode. DFT relaxations from its two sides gave the structures before and after it. Those could stop at 0.05 eV/Å, so either may be a shelf and no true minimum.", "top_above_the_reactants_eV": {"rev-vdW-DF2": 1.0, "r²SCAN+rVV10": 1.09, "optB88-vdW": 0.98, "RPBE": 1.03, "range": "0.11 eV, 11% of their mean size (0.11 eV without RPBE)"}, "reaction_energy_eV": {"rev-vdW-DF2": -0.6, "r²SCAN+rVV10": -0.63, "optB88-vdW": -0.61, "RPBE": -0.52, "range": "0.11 eV, 19% of their mean size (0.03 eV without RPBE)", "signs": "agree"}, "rates": {"about": "By transition-state theory, at kT/h over the highest in free energy of the top and the two sides, with no tunnelling, diffusion or count of equivalent paths. Where two fragments meet, a constant is per site, and is to be multiplied by both coverages. The adsorbate's atoms vibrate harmonically on a rigid slab, with imaginary modes and those under 50 cm⁻¹ raised to that, which understates the entropy of what is loosely bound.", "°C": [200, 300, 400], "forward": {"rev-vdW-DF2_zero_point_change_to_the_top_eV": -0.15, "rev-vdW-DF2_prefactor_over_the_top_at_300_°C_per_s": "1.3e+13", "log10_rate_constant_per_s": {"rev-vdW-DF2": [4.0, 5.7, 6.9], "r²SCAN+rVV10": [3.0, 4.9, 6.2], "optB88-vdW": [4.2, 5.8, 7.0], "RPBE": [3.6, 5.4, 6.6], "range": [1.2, 0.9, 0.8], "range_without_RPBE": [1.2, 0.9, 0.8]}}, "backward": {"rev-vdW-DF2_zero_point_change_to_the_top_eV": -0.03, "rev-vdW-DF2_prefactor_over_the_top_at_300_°C_per_s": "1.5e+13", "log10_rate_constant_per_s": {"rev-vdW-DF2": [-3.5, -0.6, 1.5], "r²SCAN+rVV10": [-4.8, -1.6, 0.6], "optB88-vdW": [-3.5, -0.5, 1.5], "RPBE": [-3.1, -0.2, 1.8], "range": [1.7, 1.4, 1.2], "range_without_RPBE": [1.3, 1.1, 0.9]}}}, "in_rev-vdW-DF2": {"apart": {"CH2NH2*": "C to 1 Si; H to 1 Ti; N to 1 Ti", "CH2*": "C to 1 Si and 2 Ti", "NH2*": "N to 1 Si and 1 Ti"}, "along_the_path": {"before": {"eV_against_the_top_on_the_structures_mesh": -0.91, "parting_C1–N4_Å": 1.48, "bonded": "C to 1 Si; N to 1 Ti"}, "top": {"eV_against_the_top_on_the_structures_mesh": 0.0, "parting_C1–N4_Å": 2.12, "bonded": "C to 1 Si and 2 Ti; H to 1 Ti; N to 1 Ti"}, "after": {"eV_against_the_top_on_the_structures_mesh": -0.53, "parting_C1–N4_Å": 2.78, "bonded": "C to 1 Si and 2 Ti; H to 1 Ti; N to 1 Ti"}}, "at_the_top": {"bonds_to_the_slab_Å": {"C1–Si(s)": [1.9], "C1–Ti(s)": [2.33, 2.49], "H3–Ti(s)": [2.01], "N4–Ti(s)": [2.01]}, "own_bonds_Å": {"C1–H2": 1.09, "C1–H3": 1.13, "N4–H5": 1.02, "N4–H6": 1.02}, "bader_charge_e": -1.13, "bader_charges_e": {"C1": -0.89, "H2": 0.07, "H3": 0.01, "N4": -1.05, "H5": 0.36, "H6": 0.37}, "work_function_eV": {"clean": 4.59, "with_it": 3.78}, "d_band_centre_of_the_bonded_atoms_when_clean_eV": 1.05, "largest_move_of_a_slab_atom_Å": 0.25, "wavenumbers_cm-1": "338i 112 191 285 416 460 492 546 554 639 784 928 1448 1466 2589 3039 3382 3486", "structure_Å": "C1 0.00 0.00 1.13; H2 0.01 -0.46 2.12; H3 -0.82 0.78 1.18; N4 1.69 1.08 1.82; H5 2.07 0.43 2.50; H6 1.30 1.90 2.30; Ti(s) -1.12 0.67 -0.80; Ti(s) 1.93 0.89 -0.17; Si(s) 0.37 -1.38 -0.12"}}, "run_times": ["a search for a fragment's poses with the learned potential PET-MAD (70 atoms): 136 s on 16 vCPUs (AMD EPYC).", "a search for a step's saddles with the learned potential PET-MAD (70 atoms): 553 s on 16 vCPUs (Intel Xeon).", "rev-vdW-DF2 search for a saddle and its ends in our DFT code, with the learned potential PET-MAD choosing the steps (70 atoms): 480 s on 16 vCPUs (AMD EPYC).", "rev-vdW-DF2 relaxation of a slab in our DFT code (64 atoms): 52 s on 16 vCPUs (Intel Xeon).", "rev-vdW-DF2 single point on a slab in our DFT code, with a search for lower electronic states, 3 runs (64 to 70 atoms): 60 to 452 s each on 16 vCPUs (AMD EPYC, Intel Xeon).", "r²SCAN+rVV10 single point on a slab in our DFT code, with a search for lower electronic states, 2 runs (64 to 70 atoms): 346 to 386 s each on 16 vCPUs (Intel Xeon).", "optB88-vdW single point on a slab in our DFT code, with a search for lower electronic states, 2 runs (64 to 70 atoms): 46 to 72 s each on 16 vCPUs (AMD EPYC, Intel Xeon).", "RPBE single point on a slab in our DFT code, with a search for lower electronic states, 2 runs (64 to 70 atoms): 32 to 86 s each on 16 vCPUs (Intel Xeon).", "searches for saddles and their ends with a learned potential, and not DFT (70 atoms): 16 s on one shared H100.", "rev-vdW-DF2 force constants of an adsorbate by finite differences in our DFT code (70 atoms): 404 s on 16 vCPUs (AMD EPYC)."]}